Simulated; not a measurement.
{"title": "Br* + H* → HBr(g), at facing atoms of two dimer rows (Ge–Br and Ge–H) on otherwise H-covered Si(001)-2×1", "sort": "recombinative desorption", "process": "epitaxy on Si from the vapour, or its doping, pretreatment or contamination", "equation": "Br* + H* → HBr(g)", "surface": "H-covered Si(001)-2×1: rows of dimers, eight to a cell. Each dangling bond bears H, except at the reacting site. The site is facing atoms of two dimer rows (Ge and Ge), of which the first bears Br and the second H. In the equation, * marks a group on the surface.", "series": [{"series": "recombinative desorption, as the reaction changes (crystal: Si; face: (001)-2×1; cover of the other sites: H; site: facing atoms of two dimer rows; site's atoms: Ge and Ge)", "what_changes": "the reaction", "here": "Br* + H* → HBr(g), at facing atoms of two dimer rows (Ge–Br and Ge–H)"}, {"series": "recombinative desorption, as the site changes (reaction: Br* + H* → HBr(g); crystal: Si; face: (001)-2×1; cover of the other sites: H; site's atoms: Ge and Ge)", "what_changes": "the site", "here": "at facing atoms of two dimer rows (Ge–Br and Ge–H)"}, {"series": "recombinative desorption, as the site's atoms change (reaction: Br* + H* → HBr(g); crystal: Si; face: (001)-2×1; cover of the other sites: H; site: facing atoms of two dimer rows)", "what_changes": "the site's atoms", "here": "at facing atoms of two dimer rows (Ge–Br and Ge–H)"}, {"series": "recombinative desorption, as the cover of the other sites changes (reaction: Br* + H* → HBr(g); crystal: Si; face: (001)-2×1; at facing atoms of two dimer rows (Ge–Br and Ge–H))", "what_changes": "the cover of the other sites", "here": "H"}], "method": {"slab": "The slab has 7 atomic layers, and was built at the bulk's r²SCAN+rVV10 lattice constants. Its lowest two layers are held, as is the underside's ending of H. The top's reconstruction and cover were chosen, and weren't tested against others. For this record DFT relaxed all but the 64 held atoms of the slab's 160 (Ge₂Si₁₁₀H₄₇Br), in a periodic cell of 15.37 by 15.37 Å at 90° (2.36 nm²) that is 25 Å high.", "dft": "Plane-wave PAW DFT in our DFT code, with a cutoff of 510 eV (around which the plane waves fade out), the single k-point (0.25, 0.25), Gaussian smearing of 0.02 eV and a dipole correction. Each gas is one molecule in a box, at the same cutoff. Structures were converged on r²SCAN+rVV10's own forces, to 0.03 eV/Å unless a doubt says otherwise, by our optimiser, in which a learned potential only chooses the next point. Each energy is then a single point with a search for lower electronic states, magnetic ones included. The values in HSE06-D3(BJ), rev-vdW-DF2 and RPBE are such single points on r²SCAN+rVV10's structures, and not those methods' own minima or saddles. RPBE has no dispersion term, so can put a state that dispersion binds, as it does a large adsorbed molecule, far too high.", "search": "Paths were searched with the potential PET-MAD (PET-MAD-S 1.6, learned from r²SCAN without spin), with D3(BJ) added. From 1 choice of reacting atoms it relaxed 95 poses with the bonds half made, tried to climb from 1 of them to saddles, and drove the bonds from 10 other starts, and found 11 paths, repeats included. 2 of the lowest paths were then tried in DFT. The record gives one that runs downhill from the gas if there is one, and otherwise the lowest, preferring those without side reactions. A lower path, or another reaction altogether, may exist.", "zero_point_terms": "They are harmonic, from the vibrations of 12 atoms at and around the reacting bonds, with all the others held. Each is for r²SCAN+rVV10's own states, and needn't suit a method whose value is between others.", "warnings": "The optimiser's points go through the program's interface for dynamics, which can warn of a trajectory's energy whenever the search jumps to an unrelated structure. A real change of electronic state at a given structure shows against its single point, and is then listed as a doubt."}, "known_errors": ["This sort of step missed our check against measurements. Against 6 measured barriers to the desorption of H₂ from Si, Ge and diamond, and of HCl and HBr from Ge, with zero-point terms added and the lowest of our mechanisms for each, r²SCAN+rVV10 was off by 0.33 eV on average (15% of their mean size), and too high in 4. On the same structures the error was 0.34 eV (15%) in HSE06-D3(BJ), 0.43 eV (19%) in rev-vdW-DF2, 0.49 eV (21%) in RPBE. Of 8 differences over 0.3 eV between those cases, r²SCAN+rVV10 had the right sign in 8, and was off by 0.63 eV (39%) on average. Most of the references rest on desorption peaks with an assumed prefactor, and are uncertain by about 15%. The largest misses, on diamond, are each for one mechanism. ", "In 94 random steps of this kind, a second search with two to four times the tries found a path more than 0.1 eV lower, or one with no barrier, in 6, where barriers averaged 1.0 eV. Six slower ones hadn't ended, and neither search can find a mechanism that wasn't among its routes.", "On our structures, mostly of non-metals, VASP's single points repeated 133 of r²SCAN+rVV10's barriers to 0.008 eV on average (1% of their mean size), and 159 reaction energies to 0.012 eV (1%). A finer k-mesh moved such values by under 0.01 eV on average (under 1%), and by 0.17 eV at most.", "Energies are electronic ones, extrapolated to no smearing, with no zero-point, thermal or entropy terms and no spin–orbit coupling. They hold for this slab and coverage, and the slab's size wasn't varied for this case."], "doubts": ["Some of these results are doubtful; see the notes after them."], "reacting_bonds": {"site_and_mechanism": "the two groups join and leave", "bonds_to_form": ["Br160–H159"], "bonds_to_break": ["Ge10–H159"], "bonds_free_to_break_or_stay": ["Ge11–Br160"]}, "outcome": "No saddle was found, and the barrier is unknown. A rough scan of the bonds' lengths rose 0.13 eV above both the path's start and the products apart.", "values": [{"quantity": "barrier", "definition": "No saddle was found, in r²SCAN+rVV10. The other methods didn't test that.", "eV": null}, {"quantity": "reaction energy", "definition": "The energy of the products apart less that of the surface before the step. It's negative where the step releases energy. The surface after is the lowest of 3 relaxed forms.", "eV": {"r²SCAN+rVV10": 2.63, "HSE06-D3(BJ)": 2.69, "rev-vdW-DF2": 2.52, "RPBE": 2.15}, "agreement": "The slab's 3 methods with dispersion agree on the sign, and span 0.17 eV, or 6% of r²SCAN+rVV10's value. RPBE, without dispersion, has the same sign as r²SCAN+rVV10.", "zero_point_term_to_add_eV": {"r²SCAN+rVV10": -0.07}}], "states": {"about": "All of these are r²SCAN+rVV10's, unless a key names another method. An atom's number is its place in the cell, and a bonded neighbour is any atom within about 1.3 times the sum of the covalent radii, which at a saddle can be a mere contact. Energies count from the surface before the step, with any arriving gas far away. Stiff vibrations are the harmonic ones above 1300 cm⁻¹, of the atoms around the reacting bonds alone. Bader's charges are left out where their basins were doubtful, and on a slab with covalent bonds between like atoms, where their signs can mislead. Löwdin's are on another scale, and are too positive by the electrons that their orbitals miss, as their mean shows. Atoms' moments are Hirshfeld's. A slab's gap and edges are those of the whole thin slab at its k-points, surface states and underside included, so they aren't the material's own. Those points omit Γ, so they can overstate even the slab's gap, and serve only to compare states. Where a molecule has no bound empty level, its LUMO is a state of its box. The dipole is the whole cell's, and is positive where its positive end is on top.", "in_order": [{"state": "the surface before the step", "is": "a minimum", "energy_eV": 0.0, "lengths_Å": {"Br160–H159": 3.9, "Ge10–H159": 1.53, "Ge11–Br160": 2.35}, "stiff_vibrations_per_cm": [2078, 2161, 2172], "bonded_neighbours_Å": {"Ge10": "H159 1.53, Si26 2.39, Si22 2.39, Si9 2.45", "Ge11": "Br160 2.35, Si23 2.39, Si27 2.39, Si12 2.45", "H159": "Ge10 1.53", "Br160": "Ge11 2.35"}, "loewdin_charges_e": {"Ge10": 0.04, "Ge11": 0.18, "H159": 0.0, "Br160": -0.23, "mean of all atoms": 0.04}, "gap_eV": {"r²SCAN+rVV10": 1.98, "HSE06-D3(BJ)": 2.44}, "band_edges_from_the_vacuum_eV": {"r²SCAN+rVV10": {"highest_filled": -5.53, "lowest_empty": -3.55}, "HSE06-D3(BJ)": {"highest_filled": -5.78, "lowest_empty": -3.35}}, "dipole_e_Å": -0.01}, {"state": "the path's start", "is": "a minimum", "energy_eV": 0.0, "lengths_Å": {"Br160–H159": 3.89, "Ge10–H159": 1.53, "Ge11–Br160": 2.35}}, {"state": "the path's end", "is": "no minimum, but the point to which the atoms were dragged", "energy_eV": 2.76, "lengths_Å": {"Br160–H159": 1.43, "Ge10–H159": 3.2, "Ge11–Br160": 4.58}}, {"state": "the surface after the step", "is": "a minimum", "stiff_vibrations_per_cm": [2160, 2162], "bonded_neighbours_Å": {"Ge10": "Si26 2.39, Si22 2.39, Si9 2.45", "Ge11": "Si27 2.39, Si23 2.39, Si12 2.45"}, "loewdin_charges_e": {"Ge10": -0.05, "Ge11": -0.05, "mean of all atoms": 0.04}, "moments_muB": {"cell": 0.0, "Ge11": -0.56, "Ge10": 0.56}, "gap_eV": {"r²SCAN+rVV10": 1.03, "HSE06-D3(BJ)": 1.39}, "band_edges_from_the_vacuum_eV": {"r²SCAN+rVV10": {"highest_filled": -5.09, "lowest_empty": -4.07}, "HSE06-D3(BJ)": {"highest_filled": -5.26, "lowest_empty": -3.88}}, "dipole_e_Å": 0.19}, {"state": "the leaving gas", "is": "a molecule of HBr", "lengths_Å": {"Br160–H159": 1.42}, "stiff_vibrations_per_cm": [2638], "bonded_neighbours_Å": {"H159": "Br160 1.42", "Br160": "H159 1.42"}, "loewdin_charges_e": {"H159": 0.22, "Br160": -0.14, "mean of all atoms": 0.04}, "homo_lumo_gap_eV": {"r²SCAN+rVV10": 6.8, "HSE06-D3(BJ)": 7.31}}]}, "structures": {"about": "Positions in Å of the reacting groups and the atoms that hold them, with the vacuum along +z. The slab is periodic in its plane, so two bonded atoms may be printed a cell apart. The minima and saddles are r²SCAN+rVV10's.", "the path's start": "Si9 0.69 7.69 15.00; Ge10 3.13 7.69 15.04; Ge11 8.42 7.69 14.95; Si12 10.87 7.69 15.00; Si22 3.74 5.75 13.77; Si23 7.78 5.72 13.75; Si26 3.74 9.63 13.77; Si27 7.78 9.66 13.75; H159 3.68 7.69 16.47; Br160 7.52 7.69 17.12", "the surface after the step": "Si9 0.66 7.69 14.99; Ge10 3.12 7.69 15.00; Ge11 8.42 7.69 15.00; Si12 10.87 7.69 14.99; Si22 3.75 5.74 13.76; Si23 7.79 5.74 13.76; Si26 3.75 9.64 13.76; Si27 7.79 9.64 13.76"}, "notes_on_the_results": {"doubts": ["A further relaxation, which began with an unpaired electron on each lone dangling bond, lowered the surface after the step by 0.39 eV in r²SCAN+rVV10, and the values use that form. The way to it wasn't calculated, and any other state with two such bonds may be too high by about as much.", "The products apart have unpaired spins, which the path's end lacks, and the stretch on which those unpair wasn't calculated."]}, "run_times": ["relaxations with the learned potential PET-MAD and D3(BJ) (160 atoms): 26 s on 8 vCPUs (Intel Xeon).", "search for the step's paths with the learned potential PET-MAD and D3(BJ) (160 atoms): 769 s on 16 vCPUs (AMD EPYC).", "r²SCAN+rVV10 relaxation in our DFT code, with the learned potential PET-MAD choosing the steps, 6 runs (158 to 160 atoms): 57 to 704 s each on 16 vCPUs (AMD EPYC, Intel Xeon).", "r²SCAN+rVV10 single point in our DFT code, with a search for lower electronic states, 8 runs (158 to 160 atoms): 90 to 1,445 s each on 16 vCPUs (AMD EPYC, Intel Xeon).", "r²SCAN+rVV10 search for saddles and their ends in our DFT code, with the learned potential PET-MAD choosing the steps (160 atoms): 2,085 s on 16 vCPUs (AMD EPYC).", "r²SCAN+rVV10 relaxation of a molecule in our DFT code, with the learned potential PET-MAD choosing the steps (2 atoms): 16 s on 8 vCPUs (AMD EPYC).", "r²SCAN+rVV10 single point of a molecule in our DFT code, with a search for lower electronic states (2 atoms): 24 s on 8 vCPUs (Intel Xeon).", "rev-vdW-DF2 single point of a molecule in our DFT code, with a search for lower electronic states (2 atoms): 18 s on 8 vCPUs (AMD EPYC).", "RPBE single point of a molecule in our DFT code, with a search for lower electronic states (2 atoms): 9 s on 8 vCPUs (Intel Xeon).", "HSE06-D3(BJ) single point of a molecule in our DFT code, with a search for lower electronic states (2 atoms): 19 s on 8 vCPUs (AMD EPYC).", "rev-vdW-DF2 single point in our DFT code, with a search for lower electronic states, 2 runs (158 to 160 atoms): 60 to 136 s each on 16 vCPUs (AMD EPYC).", "RPBE single point in our DFT code, with a search for lower electronic states, 2 runs (158 to 160 atoms): 51 to 107 s each on 16 vCPUs (AMD EPYC).", "HSE06-D3(BJ) single point in our DFT code, with a search for lower electronic states (160 atoms): 20 s on one H200.", "HSE06-D3(BJ) single point in our DFT code, with a search for lower electronic states (158 atoms): 599 s on 16 vCPUs (AMD EPYC).", "r²SCAN+rVV10 force constants by finite differences in our DFT code, 2 runs (158 to 160 atoms): 809 to 2,425 s each on 16 vCPUs (AMD EPYC).", "r²SCAN+rVV10 force constants by finite differences in our DFT code (2 atoms): 33 s on 8 vCPUs (Intel Xeon)."]}